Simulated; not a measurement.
{"formula": "FeSCl7", "space_group": "P2_1/c", "property": "relaxed structure and formation energy", "method": {"name": "r²SCAN+U+rVV10 (U = 2.5 eV on Fe)", "program": "dft", "known_error": "On oxides and halides with a U in our tests, it missed measured formation enthalpies by 0.03 eV per atom and volumes by 2% on average. Its competing phases and elements may have used any of our builds. Put on one zero, their energies agreed within 0.13 meV per atom in nine of ten, but about one magnetic run in fifty ended in another state."}, "notes": ["The hull is built from a list of measured and predicted phases of these elements, in the same method. Most of those were relaxed by a learned potential and then loosely by DFT, which in a few left the potential's cell as it was.", "The energies of the metals with a U, and of O₂, F₂ and Cl₂, each have a shift that is fitted to measured formation enthalpies.", "A label such as Cl1 counts that element's sites, in the structure's order.", "The formation energy is relative to Fe's fitted energy, orthorhombic S₈ and Cl₂'s fitted energy.", "The relaxed crystal is itself among the listed phases, one from the Materials Project.", "Its gap is called direct or indirect in the zone of the magnetic cell, which is twice as large as the crystal's primitive cell and folds its bands.", "In our tests on five chlorides and bromides, the gap in r²SCAN with a U was up to 1.5 eV too narrow.", "r²SCAN+U+rVV10 can choose the wrong magnetic order, or give one to a crystal that really has none."], "structure": {"cell": {"a": 6.33, "b": 11.972, "c": 13.526, "beta": 101.49}, "sites": [["Fe", "4e", 0.115, 0.0174, 0.2355], ["S", "4e", 0.4704, 0.7461, 0.414], ["Cl", "4e", 0.006, 0.5539, 0.1261], ["Cl", "4e", 0.1085, 0.5753, 0.4021], ["Cl", "4e", 0.1546, 0.6652, 0.7253], ["Cl", "4e", 0.3096, 0.1415, 0.6115], ["Cl", "4e", 0.3121, 0.666, 0.003], ["Cl", "4e", 0.3501, 0.1428, 0.9857], ["Cl", "4e", 0.4303, 0.1004, 0.2486]], "relaxed_in": "r²SCAN+U+rVV10 (U = 2.5 eV on Fe)", "before_relaxation": {"source": "a measured one from the Crystallography Open Database", "space_group": "P2_1/c", "cell": {"a": 6.417, "b": 12.359, "c": 13.356, "beta": 101.85}, "sites": [["Fe", "4e", 0.1109, 0.0181, 0.2322], ["S", "4e", 0.4719, 0.7472, 0.4186], ["Cl", "4e", 0.0024, 0.5539, 0.1284], ["Cl", "4e", 0.1083, 0.5776, 0.4039], ["Cl", "4e", 0.1386, 0.6578, 0.7216], ["Cl", "4e", 0.3169, 0.1482, 0.6115], ["Cl", "4e", 0.317, 0.6661, 0.0039], ["Cl", "4e", 0.3528, 0.1531, 0.979], ["Cl", "4e", 0.4232, 0.0918, 0.2439]]}}, "values": {"formation_energy_eV_per_atom": -0.615, "energy_above_hull_meV_per_atom": 0, "band_gap_eV": 2.75, "gap_is_direct": true, "least_direct_gap_eV": 2.75, "density_g_per_cm3": 2.22, "volume_Å3_per_atom": 27.9, "magnetic_order": "antiferromagnetic", "kind_of_order_is_decided_in_this_method": true, "net_moment_μB_per_formula_unit": 0.0, "dimensions_of_bonding": 0, "is_polar": false, "nearest_neighbours_Å": {"S–Cl": 2.01, "Fe–Cl": 2.2}, "neighbours": {"Fe": "4 Cl (2 at 2.20 and 2 at 2.21 Å) [FeCl₄ tetrahedron]", "S": "3 Cl (2 at 2.01 and 1 at 2.02 Å)", "Cl1, Cl2, Cl3 and Cl7": "1 Fe at 2.20 to 2.21 Å", "Cl4, Cl5 and Cl6": "1 S at 2.01 to 2.02 Å"}, "lowest_mixture_of_other_formulas": [{"formula": "SCl4", "space_group": "C2/c", "share_of_atoms": 0.556, "formation_energy_eV_per_atom": -0.257, "structure_is_by_analogy": true}, {"formula": "FeCl3", "space_group": "R-3", "share_of_atoms": 0.444, "formation_energy_eV_per_atom": -1.054, "structure_is_from": "the Materials Project"}], "energy_above_that_mixture_meV_per_atom": -4}, "measured": ["Measured at an unlisted temperature: a = 6.417 Å, b = 12.359 Å, c = 13.356 Å and β = 101.85° (Rybakov et al., Zhurnal Neorganicheskoi Khimii 36, 2541, 1991; COD 1534431). The relaxed volume is 3.1% smaller. In the measured cell, the relaxed fractional coordinates put every atom within 0.16 Å of its measured place. One S atom's 3 nearest Cl in the measured crystal lie at a mean of 1.97 Å, and in the relaxed one the same atoms lie at a mean of 2.01 Å. Either the calculation or the measurement may be at fault, since published coordinates are often much less sure than the cell."], "notes_on_the_results": {"notes": ["DFT reaches this structure both by itself and after a learned potential has taken the relaxation's first steps. No distortion of lower symmetry was looked for, except any that an order of spins or orbitals brings, so the crystal may be unstable against one.", "The strongest bonds, judged by their lengths, form separate FeCl₄ and SCl₃ groups, and the shortest contact between those is S–Cl at 2.97 Å.", "Another structure of this formula, one built by analogy with a form of FeSeCl₇, in space group P1, lies 1 meV per atom above the crystal, which counts as a tie, and its volume is about 6% smaller.", "Occupations of the d shells' natural orbitals, out of 1 for each spin, with U = 2.5 eV on Fe: Fe, majority 1.00 × 3, 0.99 × 2 and minority 0.25, 0.24, 0.23, 0.13, 0.12."]}, "run_times": {"relaxation_and_ground_state": ["The learned potential PET-OMat, first guess at the structure, which DFT may not use (36 atoms): 9 s on 4 vCPUs (AMD EPYC).", "r²SCAN+U+rVV10 single point, 18 runs (spin-polarised): from 7 s (36 atoms, 8 k-points, light settings) to 37 s (72 atoms, 4 k-points, light settings) on 16 vCPUs, summing to 5.3 min.", "r²SCAN+U+rVV10 single point (36 atoms, 8 k-points, light settings): 46 s on 4 vCPUs (Intel Xeon).", "r²SCAN+U+rVV10 relaxation, 7 runs (spin-polarised): from 15 s (36 atoms, 12 k-points, 2 steps) to 2.6 min (36 atoms, 12 k-points, 9 steps) on 16 vCPUs, summing to 10 min.", "r²SCAN+U+rVV10 single point with band energies, 2 runs (72 atoms, 24 k-points, spin-polarised): 4.6 min (bands at 42 k-points) and 5.0 min (bands at 23 k-points) on 16 vCPUs (Intel Xeon).", "Together these used 6.8 vCPU-hours."]}}